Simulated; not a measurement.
{"formula": "CeCu2Ge2", "space_group": "I4/mmm", "property": "altermagnetism and spin splitting", "method": {"name": "r²SCAN", "program": "dft", "known_error": "Its classing of a given order agreed with a second analysis for all 137 antiferromagnets in our tests, so it is as sure as the calculated order and structure."}, "notes": ["In the calculated order, spins are opposed in half of the Ce–Ce pairs at 4.15 Å and in all at 5.86 Å. The real crystal's pattern can be another.", "The remaining notes are on the crystal's structure and ground state.", "r²SCAN leaves the 4f electron of trivalent Ce at the Fermi level, which can make an insulator a metal. A partly filled 4f shell has several states in r²SCAN, and a calculation can end in one that is up to 0.1 eV per atom above the lowest.", "r²SCAN can give a metal moments that are too large, or that the real one lacks, and can choose the wrong order."], "caution": "The crystal's structure or ground state is in some doubt; see the notes after the results.", "structure": {"cell": {"a": 4.145, "c": 10.219}, "sites": [["Ce", "2a", 0, 0, 0], ["Cu", "4d", 0, 0.5, 0.25], ["Ge", "4e", 0, 0, 0.3769]], "relaxed_in": "r²SCAN", "starting_structure": "a calculated one from the Materials Project"}, "values": {"is_altermagnet": false, "largest_spin_moment_within_a_sphere_μB": 0.89}, "measured": ["Measured: ordered moment 0.74 μB (ThCr2Si2 type, for Ce).", "Measured: ordered moment 1.05 μB (for Ce, in an incommensurate, amplitude-modulated structure, at 1.6 K, by neutron diffraction).", "Measured: ordered moment 0.74 μB (ThCr2Si2 type, for Ce, incommensurate modulated order, neutron powder diffraction)."], "ground_state": {"method": "r²SCAN", "program": "dft", "energy_above_hull_meV_per_atom": 0, "magnetic_order": "antiferromagnetic"}, "notes_on_the_results": {"notes": ["It isn't an altermagnet, since a translation takes one spin's atoms to the other's, which makes the two spins' bands the same at every k-point. None of the orders that were searched is one.", "The remaining notes are on the crystal's structure and ground state.", "Learned potentials relaxed some other structures of this formula and put them higher, and DFT didn't calculate them, so one may still be lower."]}}